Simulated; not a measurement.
{"subject": "A step of wet etching: the Si–Ge bond of Si(GeH₃)(OH)₂–GeH₃, attacked in water by HF₂⁻, with 1 further water molecule", "context": "The cluster is a free molecule that stands for one site of SiGe, with no lattice to hold it. The etchant is met in buffered and dilute HF. Clusters and etchants are crossed systematically, so this needn't be a workable etch, and one step's rate isn't a film's etch rate.", "cluster_smiles": "O[Si:1](O)([GeH3])[GeH3:2]", "etchant_smiles": "[F-:3].F", "numbered_atoms": "1 is the centre, 2 leaves it, and 3 or an atom like it attacks. Protons on N, O, S and halogens are free to move, so the names are of the starting forms.", "total_charge": -1, "method": {"search": "A learned potential (OrbMol-v2), with a correction for the solvent that we fitted to DFT, searched at random for the complexes, intermediates and saddles, with protons passing directly or by way of the other molecules. It kept only paths on which the named etchant breaks the named bond, though a water may bind the centre too, and which leave the cluster's other bonds whole. So an attack by another of the molecules, on another bond or on a capping group may be faster. Most of that search ran on a quicker network that we taught to copy the potential, which then refined the lowest. All structures are closed shells, so no path by way of radicals, or of the solid's own electrons and holes, was searched.", "structures_and_vibrations": "B3LYP-D4 in PySCF, in a C-PCM continuum of water with SMD's radii (but at least 2 Å for metals), then converged the lowest candidates, followed each saddle downhill to both its ends by relaxations in short steps, and gave the vibrations, by differences of its forces. Its basis is def2-SVP on H to F, and def2-TZVP on heavier atoms without the main groups' f functions, with diffuse functions on N, chalcogens and halogens. Every structure, vibration and energy here is from DFT or beyond. ", "energies": "Final energies are single points by PySCF, in the def2-TZVPD basis with density fitting, in SMD's continuum of water at 25 °C, with SMD18's radii for Br and I and at least 2 Å for each metal. Elements past Kr have def2's scalar-relativistic core potentials, and there is no other relativity, no spin–orbit coupling and no counterpoise correction. The second continuum is C-PCM, with 1.2 times the van der Waals radii (1.32 Å for H, and at least 2.4 Å for metals) and no surface tensions. The values in a vacuum are on the same structures. There most ions with two or more negative charges don't bind their last electrons, which only the basis holds in. CCSD(T) is a composite estimate of its basis limit in a vacuum, with ωB97M-V's solvation energy added: Hartree–Fock in quadruple zeta, MP2's correlation extrapolated from triple and quadruple zeta (both by PySCF), and Psi4's DLPNO-CCSD(T) less its local MP2 in triple zeta, with its normal cut-offs, but for a tight one on pairs and looser ones on triples. The bases are jun-cc-pV(n+d)Z for H, B to F and Al to Cl, cc-pwCVnZ for the d block, and aug-cc-pwCVnZ less its highest diffuse shell for the heavier p block, with core potentials from Cu on. The d block's outer cores and the heavier p block's d shells are correlated, and other cores are frozen. On 14 small reactions of ours, the local approximation was 0.014 eV (0.6% of their mean size) from canonical CCSD(T) on average, and at most 0.04 eV (3%), and bound every complex a little too weakly.", "charges_and_bond_orders": "Charges, Wiberg's bond orders (both in intrinsic atomic orbitals) and frontier levels are ωB97M-V's in SMD. Atoms are numbered by their lines in that point's own structure, and angles are in degrees.", "free_energies": "A free energy adds to each method's energy the zero-point and thermal terms of a rigid rotor and harmonic oscillator, with Grimme's free-rotor entropy for soft modes, at 1 mol/L. Each state is the lowest arrangement that was found for it, with no symmetry number or entropy of conformers, so values are for one bond. Changes of conformer and of hydrogen bonds, the moves of protons away from an intermediate's centre or within the reactants' and products' complexes, and a metal's uptake of water are all taken to be fast.", "barriers_and_rates": "The barrier is the largest rise in free energy along the path, from the separate reactants, their complex, or any intermediate that is reached before that rise's top. B3LYP-D4, with estimated thermal terms, judges which minima off the path are so reached. But where such a minimum seemed deep enough to raise the barrier, and its way in lay within about 30 kJ/mol of that top, ωB97M-V at 25 °C settles it for all methods. Every method's barrier is along the path that is lowest by ωB97M-V, which needn't be its own lowest. Rates are Eyring's, with no tunnelling or recrossing. The continuum is that of pure water at 25 °C at every temperature, which is a rough stand-in for a hot or concentrated bath, and its own entropy is counted in the energy. Bringing molecules together costs a gas's entropy here, so a barrier from the separate reactants probably grows too fast with temperature, by roughly 15 kJ/mol in 100 K, and these rates give no reliable activation energy."}, "known_errors": "These calculations missed their check against measurements, in every method. On 31 measured rates of molecules in water, ωB97M-V's barriers are 13 kJ/mol (17%) off on average, which is over a hundredfold in rate. It orders 49 of 53 clearly different pairs of molecules' rates rightly, but its differences are about as far off as the measured ones are large. Against 19 etch rates of Si, Ge and their compounds, each taken as one site's barrier, it's 27 kJ/mol (30%) off, and orders only 16 of 21 clear pairs rightly, so it doesn't predict selectivities. Its 22 activation energies are 30 kJ/mol (51%) too low on average. No molecule tested an oxidation, fluoride's attack on Si, or any bond of Si or Ge but Si–O, and nothing tested HfO₂, ZrO₂, a low-k film or any III–V compound but AlN. For bonds of Ge, ωB97M-V rightly makes SiGe slower than Si in TMAH, but with a barrier 40 kJ/mol (46%) too high. That of Ge in H₂O₂ is 57 (83%) too high, which wrongly makes it slower than Si there, though it really etches far faster. The continuum alone hydrates a small ion too weakly, so with few waters the separate reactants lie too high, by tens of kJ/mol where there are none, and the levels above them are too low. The barrier can still be much higher, with so little water to carry a proton or hydrate the group that leaves. In our own tests, three new searches in place of the one, with an earlier and less thorough way of following them up, moved 102 barriers by 4 kJ/mol (6%) on average, 13 of them by over 10, and by at most 26. Converging and vibrating the structures again in a triple-zeta basis on every atom moved 21 smaller cases' barriers by 1.2 kJ/mol (1.4%) on average, and by at most 4. The forces leave out the grid's response. Adding it, on a finer grid, moved 34 structures' free energies by 0.3 kJ/mol on average (0.4% of a typical barrier), and by at most 3.", "separate_reactants": {"about": "The zero of every level is the cluster alone at 1 mol/L, and the etchant together with its waters at 1 mol/L, each in the continuum.", "cluster": {"centre": "Si2", "centre's_charge": 1.14, "centre's_neighbours": [{"atoms": "Si2–Ge5", "group": "GeH₃, which leaves", "length_ang": 2.399, "bond_order": 0.91, "charge": 0.15}, {"atoms": "Si2–O1", "group": "OH", "length_ang": 1.664, "bond_order": 0.75, "charge": -0.91, "hydrogen_bonds_accepted": 0, "angle_from_the_leaving_atom": 110}, {"atoms": "Si2–O3", "group": "OH", "length_ang": 1.664, "bond_order": 0.75, "charge": -0.91, "hydrogen_bonds_accepted": 0, "angle_from_the_leaving_atom": 110}, {"atoms": "Si2–Ge4", "group": "GeH₃", "length_ang": 2.386, "bond_order": 0.94, "charge": 0.19, "angle_from_the_leaving_atom": 115}], "highest_filled_eV": -9.09, "lowest_empty_eV": 0.843}, "etchant_with_its_waters": {"molecules": "HF₂⁻ + H₂O", "highest_filled_eV": -11.22, "imaginary_modes_counted_as_real_per_cm": ["16i"]}}, "mechanism": "associative: the centre takes a new group, and the bond breaks afterwards", "lowest_path_found": [{"point": "the reactants' complex", "molecules": "Ge₂SiH₈O₂ + HF₂⁻ + H₂O", "free_energy_at_25_C_kJ_per_mol": {"ωB97M-V": 7.9, "PBE0-D3(BJ)": 4.8, "r²SCAN-D4": -0.5, "LC-ωPBE-D3(BJ)": 12.0, "ωB97M-V in C-PCM": 4.3}, "energy_without_thermal_terms_by_ωB97M-V_kJ_per_mol": -49.8, "centre": "Si2", "centre's_charge": 1.15, "centre's_neighbours": [{"atoms": "Si2–Ge5", "group": "GeH₃, which leaves", "length_ang": 2.403, "bond_order": 0.9, "charge": 0.12}, {"atoms": "Si2–O1", "group": "OH", "length_ang": 1.653, "bond_order": 0.77, "charge": -0.94, "hydrogen_bonds_accepted": 0, "angle_from_the_leaving_atom": 110}, {"atoms": "Si2–O3", "group": "OH", "length_ang": 1.653, "bond_order": 0.77, "charge": -0.94, "hydrogen_bonds_accepted": 0, "angle_from_the_leaving_atom": 109}, {"atoms": "Si2–Ge4", "group": "GeH₃", "length_ang": 2.388, "bond_order": 0.94, "charge": 0.18, "angle_from_the_leaving_atom": 113}]}, {"point": "saddle 1", "what": "Between the two ends of its descents, Si2–F6 forms.", "unstable_mode_per_cm": "92i", "that_mode_mostly_changes": ["Si2–F6"], "free_energy_at_25_C_kJ_per_mol": {"ωB97M-V": 45.2, "PBE0-D3(BJ)": 51.6, "r²SCAN-D4": 43.6, "LC-ωPBE-D3(BJ)": 53.5, "ωB97M-V in C-PCM": 43.6}, "energy_without_thermal_terms_by_ωB97M-V_kJ_per_mol": -15.9, "centre": "Si2", "centre's_charge": 1.19, "centre's_neighbours": [{"atoms": "Si2–Ge5", "group": "GeH₃, which leaves", "length_ang": 2.393, "bond_order": 0.9, "charge": 0.14}, {"atoms": "Si2–O1", "group": "OH", "length_ang": 1.702, "bond_order": 0.67, "charge": -0.94, "hydrogen_bonds_accepted": 0, "angle_from_the_leaving_atom": 104}, {"atoms": "Si2–O3", "group": "OH", "length_ang": 1.678, "bond_order": 0.71, "charge": -0.92, "hydrogen_bonds_accepted": 0, "angle_from_the_leaving_atom": 115}, {"atoms": "Si2–Ge4", "group": "GeH₃", "length_ang": 2.387, "bond_order": 0.91, "charge": 0.17, "angle_from_the_leaving_atom": 118}, {"atoms": "Si2–F6", "group": "F", "length_ang": 2.265, "bond_order": 0.17, "charge": -0.7, "hydrogen_bonds_accepted": 1, "angle_from_the_leaving_atom": 79}]}, {"point": "intermediate 1", "what": "an adduct", "molecules": "Ge₂SiH₈O₂F⁻ + HF + H₂O", "free_energy_at_25_C_kJ_per_mol": {"ωB97M-V": 24.0, "PBE0-D3(BJ)": 30.8, "r²SCAN-D4": 21.0, "LC-ωPBE-D3(BJ)": 33.9, "ωB97M-V in C-PCM": 20.2}, "energy_without_thermal_terms_by_ωB97M-V_kJ_per_mol": -38.5, "centre": "Si2", "centre's_charge": 1.22, "centre's_neighbours": [{"atoms": "Si2–Ge5", "group": "GeH₃, which leaves", "length_ang": 2.403, "bond_order": 0.89, "charge": 0.13}, {"atoms": "Si2–O1", "group": "OH", "length_ang": 1.701, "bond_order": 0.68, "charge": -0.88, "hydrogen_bonds_accepted": 1, "angle_from_the_leaving_atom": 120}, {"atoms": "Si2–O3", "group": "OH", "length_ang": 1.842, "bond_order": 0.48, "charge": -0.82, "hydrogen_bonds_accepted": 1, "angle_from_the_leaving_atom": 91}, {"atoms": "Si2–Ge4", "group": "GeH₃", "length_ang": 2.404, "bond_order": 0.89, "charge": 0.14, "angle_from_the_leaving_atom": 122}, {"atoms": "Si2–F6", "group": "F", "length_ang": 1.773, "bond_order": 0.43, "charge": -0.67, "hydrogen_bonds_accepted": 0, "angle_from_the_leaving_atom": 88}]}, {"point": "saddle 2", "what": "Between the two ends of its descents, Si2–Ge5 breaks.", "unstable_mode_per_cm": "85i", "that_mode_mostly_changes": ["Si2–Ge5"], "free_energy_at_25_C_kJ_per_mol": {"ωB97M-V": 38.5, "PBE0-D3(BJ)": 45.1, "r²SCAN-D4": 36.0, "LC-ωPBE-D3(BJ)": 64.2, "ωB97M-V in C-PCM": 32.3}, "energy_without_thermal_terms_by_ωB97M-V_kJ_per_mol": -23.3, "centre": "Si2", "centre's_charge": 1.5, "centre's_neighbours": [{"atoms": "Si2–Ge5", "group": "GeH₃, which leaves", "length_ang": 3.06, "bond_order": 0.32, "charge": -0.28}, {"atoms": "Si2–O1", "group": "OH", "length_ang": 1.661, "bond_order": 0.74, "charge": -0.9, "hydrogen_bonds_accepted": 0, "angle_from_the_leaving_atom": 83}, {"atoms": "Si2–O3", "group": "OH", "length_ang": 1.665, "bond_order": 0.7, "charge": -0.85, "hydrogen_bonds_accepted": 1, "angle_from_the_leaving_atom": 88}, {"atoms": "Si2–Ge4", "group": "GeH₃", "length_ang": 2.377, "bond_order": 0.9, "charge": 0.14, "angle_from_the_leaving_atom": 81}, {"atoms": "Si2–F6", "group": "F", "length_ang": 1.667, "bond_order": 0.53, "charge": -0.63, "hydrogen_bonds_accepted": 0, "angle_from_the_leaving_atom": 177}]}, {"point": "intermediate 2", "what": "an intermediate with the bond broken and a new group on the centre", "molecules": "GeSiH₅O₂F + GeH₃⁻ + HF + H₂O", "free_energy_at_25_C_kJ_per_mol": {"ωB97M-V": 15.2, "PBE0-D3(BJ)": 22.5, "r²SCAN-D4": 9.7, "LC-ωPBE-D3(BJ)": 42.4, "ωB97M-V in C-PCM": 8.1}, "energy_without_thermal_terms_by_ωB97M-V_kJ_per_mol": -35.7, "centre": "Si2", "centre's_charge": 1.6, "centre's_neighbours": [{"atoms": "Si2–Ge5", "group": "GeH₃, which leaves", "length_ang": 4.194, "bond_order": 0, "charge": -0.35}, {"atoms": "Si2–O1", "group": "OH", "length_ang": 1.622, "bond_order": 0.83, "charge": -0.93, "hydrogen_bonds_accepted": 0, "angle_from_the_leaving_atom": 147}, {"atoms": "Si2–O3", "group": "OH", "length_ang": 1.649, "bond_order": 0.73, "charge": -0.87, "hydrogen_bonds_accepted": 1, "angle_from_the_leaving_atom": 44}, {"atoms": "Si2–Ge4", "group": "GeH₃", "length_ang": 2.375, "bond_order": 0.92, "charge": 0.16, "angle_from_the_leaving_atom": 75}, {"atoms": "Si2–F7", "group": "F", "length_ang": 1.632, "bond_order": 0.59, "charge": -0.6, "hydrogen_bonds_accepted": 0, "angle_from_the_leaving_atom": 99}]}, {"point": "saddle 3", "what": "Between the two ends of its descents, H10 moves from O3 to Ge5 and H17 moves from F6 to O3.", "unstable_mode_per_cm": "962i", "that_mode_mostly_changes": ["O3–H10", "Ge5–H10"], "free_energy_at_25_C_kJ_per_mol": {"ωB97M-V": 17.6, "PBE0-D3(BJ)": 20.7, "r²SCAN-D4": 3.6, "LC-ωPBE-D3(BJ)": 39.1, "ωB97M-V in C-PCM": 9.0}, "energy_without_thermal_terms_by_ωB97M-V_kJ_per_mol": -26.7, "centre": "Si2", "centre's_charge": 1.6, "centre's_neighbours": [{"atoms": "Si2–Ge5", "group": "GeH₃, which leaves", "length_ang": 4.124, "bond_order": 0, "charge": -0.19}, {"atoms": "Si2–O1", "group": "OH", "length_ang": 1.63, "bond_order": 0.81, "charge": -0.93, "hydrogen_bonds_accepted": 0, "angle_from_the_leaving_atom": 145}, {"atoms": "Si2–O3", "group": "OH", "length_ang": 1.631, "bond_order": 0.78, "charge": -0.91, "hydrogen_bonds_accepted": 1, "angle_from_the_leaving_atom": 42}, {"atoms": "Si2–Ge4", "group": "GeH₃", "length_ang": 2.376, "bond_order": 0.91, "charge": 0.15, "angle_from_the_leaving_atom": 75}, {"atoms": "Si2–F7", "group": "F", "length_ang": 1.637, "bond_order": 0.58, "charge": -0.6, "hydrogen_bonds_accepted": 0, "angle_from_the_leaving_atom": 103}], "other_changing_bonds": [{"atoms": "O3–H10", "length_ang": 1.184, "bond_order": 0.43}, {"atoms": "O3–H17", "length_ang": 1.386, "bond_order": 0.27}, {"atoms": "Ge5–H10", "length_ang": 1.914, "bond_order": 0.47}, {"atoms": "F6–H17", "length_ang": 1.023, "bond_order": 0.54}]}, {"point": "the products' complex", "molecules": "GeSiH₅O₂F + GeH₄ + F⁻ + H₂O", "free_energy_at_25_C_kJ_per_mol": {"ωB97M-V": -86.7, "PBE0-D3(BJ)": -69.9, "r²SCAN-D4": -87.9, "LC-ωPBE-D3(BJ)": -74.4, "ωB97M-V in C-PCM": -86.6}, "energy_without_thermal_terms_by_ωB97M-V_kJ_per_mol": -143.0, "centre": "Si2", "centre's_charge": 1.61, "centre's_neighbours": [{"atoms": "Si2–Ge5", "group": "GeH₄, which leaves", "length_ang": 4.224, "bond_order": 0, "charge": 0.38}, {"atoms": "Si2–O1", "group": "OH", "length_ang": 1.631, "bond_order": 0.79, "charge": -0.94, "hydrogen_bonds_accepted": 0}, {"atoms": "Si2–O3", "group": "OH", "length_ang": 1.615, "bond_order": 0.84, "charge": -0.97, "hydrogen_bonds_accepted": 0}, {"atoms": "Si2–Ge4", "group": "GeH₃", "length_ang": 2.378, "bond_order": 0.9, "charge": 0.14}, {"atoms": "Si2–F6", "group": "F", "length_ang": 1.639, "bond_order": 0.58, "charge": -0.6, "hydrogen_bonds_accepted": 0}]}], "barrier": {"at_25_C_kJ_per_mol": {"ωB97M-V": 45.2, "PBE0-D3(BJ)": 51.6, "r²SCAN-D4": 44.2, "LC-ωPBE-D3(BJ)": 64.2, "ωB97M-V in C-PCM": 43.6}, "range_over_the_methods_kJ_per_mol": 20.6, "that_range_as_percent_of_ωB97M-V's_barrier": 46, "by_ωB97M-V_it_runs": "from the separate reactants to saddle 1", "its_parts_by_ωB97M-V_kJ_per_mol": {"energy_in_a_vacuum": -106.1, "the_continuum": 90.2, "zero_point_energy": 9.9, "thermal_enthalpy": -1.4, "minus_T_times_entropy": 52.5}, "the_same_rise_by_the_structures'_B3LYP-D4_kJ_per_mol": 56.2}, "rates": [{"celsius": 25, "barrier_by_ωB97M-V_kJ_per_mol": 45.2, "log10_of_the_rate_per_second_with_1_mol_per_L_of_etchant": {"ωB97M-V": 4.9, "PBE0-D3(BJ)": 3.8, "r²SCAN-D4": 5.1, "LC-ωPBE-D3(BJ)": 1.5, "ωB97M-V in C-PCM": 5.2}, "log10_of_the_dilute_rate_constant_from_the_separate_reactants_by_ωB97M-V_L_per_mol_s": 4.9}, {"celsius": 80, "barrier_by_ωB97M-V_kJ_per_mol": 55.0, "log10_of_the_rate_per_second_with_1_mol_per_L_of_etchant": {"ωB97M-V": 4.7, "PBE0-D3(BJ)": 3.8, "r²SCAN-D4": 5.0, "LC-ωPBE-D3(BJ)": 1.9, "ωB97M-V in C-PCM": 5.0}}], "net_reaction": {"about": "That bond's reaction with the neutral reagent, between separate molecules in the continuum with no explicit water, each at 1 mol/L but for water, which is pure. Against eight measured equilibria, ωB97M-V's net reactions are 28 kJ/mol (109%) too favourable for the four in which HF replaces a borate's OH, and 6 (47%) off on average for the rest. Against the NBS tables (Wagman et al., J. Phys. Chem. Ref. Data 11, Suppl. 2, 1982), ωB97M-V in SMD hydrates a lone HF 14 kJ/mol (43%) too weakly, and a water 4 kJ/mol (16%) too strongly, which by itself makes the side with HF too high.", "smiles": "F + O[Si](O)([GeH3])[GeH3] >> O[Si](O)(F)[GeH3] + [GeH4]", "free_energy_at_25_C_kJ_per_mol": {"ωB97M-V": -146.1, "PBE0-D3(BJ)": -128.3, "r²SCAN-D4": -145.7, "LC-ωPBE-D3(BJ)": -135.7, "CCSD(T)": -141.7, "ωB97M-V in C-PCM": -146.4}, "energy_without_thermal_terms_by_ωB97M-V_kJ_per_mol": -138.9}, "other_saddles_or_held_points": {"about": "These are the structures' own B3LYP-D4 energies, with no thermal terms, above the reactants' complex. None is on the paths above.", "list": [{"between": ["the products' complex", "an intermediate with the bond broken and a new group on the centre"], "is_a_saddle": true, "energy_kJ_per_mol": 48.5, "changing_bonds_ang": ["O–H 1.21", "Ge–H 1.89"]}, {"between": ["intermediate 2", "an intermediate with the bond broken and a new group on the centre"], "is_a_saddle": true, "energy_kJ_per_mol": 68.4, "changing_bonds_ang": ["Si–F 2.09", "F–H 1.28", "O–H 1.09"]}, {"between": ["intermediate 2", "an intermediate with the bond broken and a new group on the centre"], "is_a_saddle": true, "energy_kJ_per_mol": 89.0, "changing_bonds_ang": ["Si–F 2.08", "O–H 1.77", "F–H 1.25", "O–H 1.12"]}, {"between": ["the reactants' complex", "intermediate 2"], "is_a_saddle": true, "energy_kJ_per_mol": 90.0, "changing_bonds_ang": ["Si–Ge 2.95"]}]}, "starts_in_the_search": 29512, "series": ["Si–GeH₃, with OH or GeH₃ on the centre, in which what changes is the number of GeH₃ groups on the centre", "Si(GeH₃)–GeH₃, with H or OH on the centre, in which what changes is the number of OH groups on the centre", "Si(GeH₃)–GeH₃, with OH or F on the centre, in which what changes is the number of F groups on the centre", "M(OH)₂ with two M′H₃ groups, one of which leaves, in which what changes is the elements M and M′", "Si(GeH₃)(OH)₂–GeH₃ with each etchant"], "structures_ang": {"the separate cluster": ["O -1.335 -1.035 1.150", "Si -0.541 0.064 0.185", "O -1.574 1.255 -0.349", "Ge 1.015 1.164 1.622", "Ge 0.428 -1.064 -1.697", "H -1.884 -1.717 0.731", "H -2.167 1.060 -1.092", "H 0.290 1.842 2.804", "H 2.030 0.153 2.190", "H 1.793 2.245 0.845", "H 1.190 -0.071 -2.600", "H 1.421 -2.152 -1.238", "H -0.665 -1.744 -2.552"], "the reactants' complex": ["O -0.100 1.705 0.771", "Si 0.153 0.773 -0.571", "O 1.581 -0.055 -0.503", "Ge 0.333 2.288 -2.408", "Ge -1.658 -0.786 -0.824", "F -0.876 0.437 2.909", "F 0.017 -1.658 3.077", "O 1.530 -2.289 0.985", "H -0.400 1.245 1.602", "H 1.606 -0.887 0.047", "H 1.506 3.276 -2.218", "H -0.959 3.119 -2.569", "H 0.567 1.530 -3.732", "H -1.490 -1.633 -2.106", "H -3.016 -0.055 -0.934", "H -1.759 -1.767 0.365", "H -0.425 -0.629 2.997", "H 0.988 -2.079 1.786", "H 2.403 -2.534 1.327"], "saddle 1": ["O -2.893 0.866 -0.501", "Si -1.319 0.774 0.139", "O -1.488 1.822 1.439", "Ge -0.107 1.573 -1.755", "Ge -1.082 -1.530 0.739", "F 0.794 0.772 0.952", "F 2.979 -2.664 1.092", "O 2.672 -0.545 -0.049", "H -3.608 0.525 0.058", "H -0.645 1.887 1.917", "H 0.723 2.833 -1.415", "H -1.013 1.949 -2.957", "H 0.890 0.514 -2.280", "H -0.070 -2.256 -0.177", "H -0.583 -1.721 2.191", "H -2.413 -2.322 0.624", "H 2.836 -1.785 0.608", "H 2.426 -0.682 -0.977", "H 1.903 -0.009 0.353"], "intermediate 1": ["O 1.179 -1.056 0.765", "Si -0.296 -0.645 0.023", "O 0.585 0.567 -1.048", "Ge -1.003 -1.920 -1.888", "Ge -1.655 1.109 0.944", "F -1.155 -1.773 1.088", "F 1.604 2.569 -0.273", "O 2.539 1.112 1.928", "H 1.075 -1.755 1.428", "H 1.208 0.168 -1.678", "H -0.072 -1.762 -3.119", "H -2.410 -1.478 -2.368", "H -1.112 -3.440 -1.608", "H -1.460 2.523 0.343", "H -3.160 0.775 0.781", "H -1.427 1.247 2.472", "H 1.138 1.677 -0.621", "H 2.312 1.779 1.252", "H 2.108 0.301 1.580"], "saddle 2": ["O -0.842 1.544 -1.729", "Si 0.406 0.638 -1.113", "O 0.977 1.080 0.388", "Ge 0.869 -1.556 -1.901", "Ge -1.854 -0.861 0.304", "F 1.588 1.469 -1.947", "F 2.952 2.473 0.863", "O 0.173 0.369 2.833", "H -1.721 1.282 -1.417", "H 2.162 1.916 0.649", "H -0.323 -2.079 -2.730", "H 2.137 -1.656 -2.793", "H 1.061 -2.511 -0.704", "H -2.475 -2.199 -0.283", "H -1.661 -1.396 1.797", "H -3.232 -0.106 0.564", "H -0.267 1.106 3.286", "H 0.583 0.775 1.251", "H -0.533 -0.289 2.684"], "intermediate 2": ["O 1.621 0.223 -1.751", "Si 1.018 -0.425 -0.392", "O -0.048 0.631 0.293", "Ge 0.101 -2.583 -0.768", "Ge -2.219 -0.687 2.261", "F -0.325 3.027 -0.151", "F 2.243 -0.584 0.674", "O 1.782 2.879 -1.993", "H 1.726 1.213 -1.850", "H -0.756 0.250 0.958", "H 1.100 -3.453 -1.553", "H -0.209 -3.264 0.577", "H -1.201 -2.457 -1.579", "H -1.739 -1.648 3.439", "H -3.273 0.128 3.139", "H -3.279 -1.707 1.647", "H -0.228 2.055 0.044", "H 2.604 3.243 -1.627", "H 1.083 3.158 -1.369"], "saddle 3": ["O 1.572 0.216 -1.792", "Si 1.018 -0.415 -0.395", "O -0.019 0.596 0.354", "Ge 0.119 -2.586 -0.746", "Ge -2.196 -0.640 2.179", "F -0.241 2.970 0.015", "F 2.309 -0.592 0.595", "O 1.677 2.897 -1.983", "H 1.659 1.205 -1.890", "H -0.852 0.144 1.065", "H 1.118 -3.471 -1.519", "H -0.190 -3.260 0.604", "H -1.186 -2.495 -1.559", "H -1.727 -1.549 3.385", "H -3.227 0.274 2.955", "H -3.221 -1.642 1.512", "H -0.158 1.963 0.173", "H 2.519 3.261 -1.669", "H 1.027 3.125 -1.286"], "the products' complex": ["O -1.172 -1.078 0.425", "Si -0.538 -1.254 -1.068", "O 1.068 -1.427 -1.086", "Ge -1.259 0.467 -2.541", "Ge 0.313 2.285 1.076", "F -1.199 -2.630 -1.665", "F 2.341 -2.013 0.920", "O 0.477 -1.292 2.497", "H -0.583 -1.137 1.235", "H 1.618 -1.690 -0.239", "H -0.438 1.754 -2.335", "H -2.746 0.805 -2.305", "H -1.101 0.032 -4.014", "H 1.190 1.350 0.230", "H 0.797 3.737 0.906", "H -1.151 2.178 0.621", "H 0.421 1.886 2.559", "H 1.280 -1.566 1.954", "H 0.680 -0.405 2.830"]}, "run_times": ["search by a learned potential (OrbMol-v2) plus a model of solvation, 4 runs (13 to 19 atoms): 92 to 1,621 s each on 16 vCPUs (AMD EPYC, Intel Xeon).", "convergence of saddles, with the descents to their ends, by B3LYP-D4 in C-PCM water, in PySCF, 12 runs (19 atoms): 284 to 1,594 s each on 8 vCPUs (AMD EPYC, Intel Xeon).", "relaxation of the lowest candidates by B3LYP-D4 in C-PCM water, in PySCF, 8 runs (19 atoms): 59 to 1,473 s each on 8 vCPUs (AMD EPYC, Intel Xeon).", "vibrations by B3LYP-D4 in C-PCM water, in PySCF, 8 runs (13 to 19 atoms): 135 to 578 s each on 16 vCPUs (AMD EPYC, Intel Xeon).", "def2-TZVPD single points in PySCF, in four functionals in SMD water, and in ωB97M-V also in C-PCM and a vacuum, 15 runs (2 to 19 atoms): 11 to 551 s each on 4 vCPUs (AMD EPYC).", "relaxation of the lowest candidates by B3LYP-D4 in C-PCM water, in PySCF, 5 runs (2 to 13 atoms): 12 to 197 s each on 4 vCPUs (AMD EPYC, Intel Xeon).", "search by a learned potential (OrbMol-v2) plus a model of solvation, 4 runs (2 to 10 atoms): 11 to 308 s each on 4 vCPUs (AMD EPYC).", "vibrations by B3LYP-D4 in C-PCM water, in PySCF, 4 runs (2 to 10 atoms): 7 to 152 s each on 4 vCPUs (AMD EPYC, Intel Xeon)."]}